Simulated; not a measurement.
{"formula": "CaMoO3", "space_group": "P2_1/c", "property": "magnetic ground state among collinear orders", "method": {"name": "r²SCAN+U (U = 2.7 eV on Mo)", "program": "dft", "known_error": "On oxides and halides with a U in our tests, it told rightly whether a magnet has a net moment or is an antiferromagnet in 158 of 184, missed measured ordered moments by 0.3 μB on average, and gave an order to 10 of 11 that really have none."}, "notes": ["The moments are spins alone, and a site's is that within a sphere whose radius is about 0.4 of its atom's shortest bond. That holds only a third to three quarters of a 4d or 5d ion's spin.", "A label such as Mo1 counts that element's sites, in the structure's order.", "The gap in r²SCAN+U may be too narrow, but a U on Mo or W can also open a gap in a crystal that is really a metal.", "With a U, an order of the d orbitals can distort a crystal far more than it really does."], "caution": "Some of these results are doubtful; see the notes after them.", "structure": {"cell": {"a": 7.711, "b": 5.466, "c": 5.692, "beta": 90.03}, "sites": [["Ca", "4e", 0.2498, 0.0164, 0.4458], ["Mo", "2a", 0, 0, 0], ["Mo", "2b", 0.5, 0, 0], ["O", "4e", 0.0518, 0.1933, 0.7089], ["O", "4e", 0.2497, 0.5951, 0.5308], ["O", "4e", 0.4514, 0.2037, 0.6957]], "relaxed_in": "r²SCAN+U (U = 2.7 eV on Mo)", "starting_structure": "a measured one from the Crystallography Open Database"}, "values": {"magnetic_order": "antiferromagnetic", "kind_of_order_is_decided_in_this_method": true, "net_moment_μB_per_formula_unit": 0.0, "site_moments_μB": {"Mo1": [1.05, -1.05], "Mo2": [1.05, -1.05]}, "list_of_orders": [{"order": "the ground state's order (spins opposed in none of the Mo1–Mo2 pairs at 3.88 Å, all of the Mo1–Mo1 pairs at 3.94 Å, all of the Mo2–Mo2 pairs at 3.94 Å and none of the Mo1–Mo1 pairs at 5.46 Å)", "energy_meV_per_magnetic_atom": -29}, {"order": "spins opposed in none of the Mo1–Mo2 pairs at 3.88 Å, half of the Mo1–Mo1 pairs at 3.94 Å, half of the Mo2–Mo2 pairs at 3.94 Å and all of the Mo1–Mo1 pairs at 5.46 Å", "energy_meV_per_magnetic_atom": -15.0}, {"order": "spins opposed in none of the Mo1–Mo2 pairs at 3.88 Å, half of the Mo1–Mo1 pairs at 3.94 Å, half of the Mo2–Mo2 pairs at 3.94 Å and none of the Mo1–Mo1 pairs at 5.46 Å", "energy_meV_per_magnetic_atom": -13.2}, {"order": "parallel spins", "energy_meV_per_magnetic_atom": 0}, {"order": "spins opposed in all of the Mo1–Mo2 pairs at 3.88 Å, all of the Mo1–Mo1 pairs at 3.94 Å, all of the Mo2–Mo2 pairs at 3.94 Å and none of the Mo1–Mo1 pairs at 5.46 Å", "energy_meV_per_magnetic_atom": 15.0}]}, "measured": ["Measurements find no magnetic order (quoted by Bakradze and Kuzmin, Materials, 2022)."], "ground_state": {"method": "r²SCAN+U", "program": "dft", "energy_above_hull_meV_per_atom": 0}, "notes_on_the_results": {"notes": ["By their coarse meshes of k-points, the list's energies can be several meV off.", "The crystal's structure is within 0.1 Å of space group Pnma.", "The crystal's relaxation began in space group Pnma with 20 atoms in the primitive cell, and didn't keep that symmetry.", "Spins are parallel out to 3.86 Å, and opposed in all of the Mo1–Mo1 pairs at 3.95 Å and in all of the Mo2–Mo2 pairs at 3.95 Å. The spins form alternating (001) layers, 2.8 Å apart. The pairs that O bridges at over 140° are Mo–O–Mo at 3.86 Å (148°), all parallel; and Mo–O–Mo at 3.95 Å (149°), all opposed.", "This is the lowest state found from 20 collinear starts. The list's distances and energies, per Mo, are from rougher runs with fewer k-points, on the structure relaxed from parallel spins. With the two compared states relaxed and with the full k-points, this state lies 39 meV per Mo below parallel spins. The list leaves out further states, from −9.4 up.", "The electrons with a U may settle in several states, and this is the lowest that a search found in this cell. The orbitals with a U have less symmetry than the starting structure, and the atoms were free to follow. A run that starts from free atoms' orbitals, with high parallel spins, ends instead in a metal. Before DFT's relaxation, which may have begun from a structure that a learned potential had relaxed, that lies 9 meV per atom above the lowest state that a search of the orbitals finds."]}}